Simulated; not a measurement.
{"formula": "Sc6Ni5Pt", "space_group": "Cmmm", "property": "plasma frequency and Fermi velocity", "method": {"name": "r²SCAN", "program": "The DFT code and BoltzTraP2 26.3.1", "known_error": "In our tests on 28 metals, its plasma frequencies missed the measured ones by 13% in the median and were mostly too high, most of all in the magnets Fe and FeSn, at 1.7 and 2.6 times the measured."}, "notes": ["BoltzTraP2 interpolated the bands from 9255 irreducible k-points. The sums over the Fermi surface are at 300 K, without spin–orbit coupling. The plasma frequency is Drude's, unscreened. All electrons are taken to have one mean free path λ, which isn't calculated. Correlations that make electrons heavier are left out."], "structure": {"cell": {"a": 4.48, "b": 13.439, "c": 6.366}, "sites": [["Sc", "4k", 0, 0, 0.2442], ["Sc", "8n", 0, 0.3307, 0.2473], ["Ni", "2b", 0.5, 0, 0], ["Ni", "4i", 0, 0.1641, 0], ["Ni", "4j", 0, 0.1676, 0.5], ["Pt", "2c", 0.5, 0, 0.5]], "relaxed_in": "r²SCAN", "starting_structure": "a calculated one from the Alexandria database"}, "values": {"plasma_frequency_eV": 5.85, "rms_fermi_velocity_1e5_m_per_s": 5.72, "resistivity_times_mean_free_path_1e-16_ohm_m2": 8.38, "lowest_plasma_frequency_eV": 5.78, "highest_plasma_frequency_eV": 5.91, "resistivity_times_mean_free_path_along_best_axis_1e-16_ohm_m2": 8.26, "resistivity_times_mean_free_path_along_worst_axis_1e-16_ohm_m2": 8.62}, "ground_state": {"method": "r²SCAN", "program": "dft", "energy_above_hull_meV_per_atom": 5, "magnetic_order": "none"}, "notes_on_the_results": {"notes": ["The plasma frequency is 5.91 eV along a, 5.86 along c and 5.78 along b, with a root mean square of 5.85. On their own k-mesh, these sums have 0.64 states per eV and atom at the Fermi level.", "The resistivity times λ is 8.26 × 10⁻¹⁶ Ω m² along a, 8.28 along c and 8.62 along b, with a harmonic mean of 8.38."]}, "run_times": {"this_property": ["r²SCAN single point with band energies, 24 runs (12 atoms, 216 k-points): from 7 s (bands at 83 k-points) to 37 s (bands at 925 k-points) on 16 vCPUs (AMD EPYC), summing to 9.7 min.", "BoltzTraP2, band interpolation and Boltzmann transport, 4 runs (12 atoms, 7 bands): from 4 s (83 irreducible k-points) to 11 s (1,222 irreducible k-points) on 4 vCPUs (AMD EPYC), summing to 26 s.", "BoltzTraP2, band interpolation and Boltzmann transport, 2 runs (12 atoms, 7 bands): 35 s (3,381 irreducible k-points) and 8.0 min (9,255 irreducible k-points) on 32 vCPUs (AMD EPYC).", "Together these used 7.2 vCPU-hours."]}}